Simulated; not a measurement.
{"title": "Solution and diffusion of C in amorphous Ta₅₀N₃₂O₁₈", "host": "amorphous Ta₅₀N₃₂O₁₈", "guest": "C", "method": "Plane-wave PAW DFT in VASP 6.6.1, as means over periodic cells of 100 to 120 atoms that learned potentials quenched. The learned potential PET-MAD-S 1.6 mapped the guest's sites and hops. r²SCAN chose among them, and relaxed the lowest site and the highest saddle. PBEsol and RPBE are single points on those structures, scaled to their own volumes of the host, and may themselves prefer others. The searches, relaxations and vibrations used 400 eV, the k-point (¼, ¼, ¼), Gaussian smearing of 0.15 eV and, for most elements, cheaper PAW files. The final single points used 500 eV, a shifted 2×2×2 mesh and smearing of 0.1 eV, extrapolated to none, with the files C_GW_new, N_GW_new, O_GW_new, Ta_pv. Atoms were moved without spin. r²SCAN's final run was repeated from starting moments for the glass alone, and for another structure if that or a rough test of its own gained over 0.01 eV. The lower counts, and the other methods have no spin. r²SCAN favours moments, so a few μB in a cell needn't mean that the real glass is magnetic. The potential's own forces on the glass alone were subtracted from it, and we added weak springs against the glass's rearrangements, which it puts too low. Sites and tops were ranked by DFT's single points, less the potential's estimate of their further relaxation, and it also chose the steps of DFT's relaxations. The highest saddle was converged on DFT's forces, has a negative curvature along its mode, and was relaxed to both sides. The energies of the other sites and tops are r²SCAN's single points at structures that the potential relaxed, and so are too high, and can lie over the converged saddle. The chain's neighbours and jumps are all the potential's, and its sample of places is spread evenly over the potential's ranking.", "lab_check": "This sort of case hasn't been checked against measurements. For H in metallic glasses, the same calculation mostly gave barriers that were too high, by 30 to 80%, and too low a D.", "known_errors": "Six cells with H, O or F were repeated in r²SCAN in four ways: on a 3×3×3 mesh, at 600 eV with more exact PAW files, relaxed on the final settings, and in a second program (our DFT code). The activation energy of diffusion moved by at most 0.08 eV or 6%, and the solution energy by at most 0.03 eV or 14% for H, and 0.11 eV or 3% for O and F. The search can err by more. A harder map, from another seed, changed neither energy in three cells with H. In six with O or F it left the solution energy alone, and changed the activation energy by −7 to +3%, or once by −13% through a fall of the glass's own. In three with Cl it moved the solution energy by −0.9 to +0.2 eV (up to 70%), and the activation energy by −8 to +39%. Relaxing four more sites in DFT gave a lower total energy in 2 of 12 cells with O or F, by 8 and 24% of the activation energy, perhaps through falls of the glass's own. No other guest had these tests. They came before a further search, with the guest in each host atom's place, which a cell names if it had it. Between the cells of one glass, the activation energy of diffusion has a standard deviation of about 15%. The solution energy's is 0.06 eV for H in alloys and 0.2 eV in nitrides and carbides (of a typical 0.4 eV), 0.2 to 0.3 eV for N, O and F (about 10%), 0.3 to 0.4 eV for B, C and Cl (35 to 50%), and 0.2, 0.45 and 0.7 eV for He, S and Ar (about 20%). Br's is 0.7 eV, as large as its typical value. A smaller difference between two hosts may be chance.", "the_host": {"cells": "3 periodic cells with no surface, chosen from four or five for a low energy and no strong Bragg peak, though so small a cell can be partly ordered or demixed. Learned potentials quenched them from the melt (NEP89, under 1 GPa, at about 100 and 600 K/ps; PET-MAD-S 1.6 at about 300 K/ps), with springs to keep hot anions from pairing. The learned PET-MAD-S 1.6 annealed each briefly and kept whichever of 410 or more local disturbances, swaps of unlike atoms among them, lowered it, and r²SCAN relaxed it to about zero stress, in our DFT code, which also gave its density and modulus. Such a glass can still settle further, and a deposited film can be more porous, less pure or crystalline.", "atoms_in_a_cell": {"N": 36, "O": 20, "Ta": 56}, "density_g_cm3": 13.16, "rough_bulk_modulus_GPa": 230.0}, "definitions": "The guest is one added, neutral atom in a cell of fixed size. No atom is taken out, so a slow reaction with the film could end lower. Its solution energy is that of the lowest site found, over the glass and one atom's share of diamond, in the same method. The activation energy of permeation is that of the highest saddle on the lowest chain of hops found that repeats without end, in whichever direction is easiest, from the same zero, and can be negative. That of diffusion is the difference of the two. Both are for a dilute guest that has found the lowest site, with no pores, surfaces or other guests, and none of the three includes vibrations. A chain restores the glass once in each period, so any easier way that leaves it changed, as by trading places with its atoms, is missed. Sites at which the potential shows that the glass has had a fall of its own aren't used. Where DFT still finds that the glass's moves at the site or the saddle lower it without the guest, that energy counts from the lower glass. The guest's own damage can hide such a fall, and none is taken out of the total energies of the chain and the other places. Vibrations are the guest's own, harmonic, with the host held, and at the saddle the two highest count. All three can be real there, since the unstable mode also moves the host. A zero-point term is to be added to its energy. D can be off by several orders of magnitude, and by most when cold. It's the chain's mean squared jump times the quantum harmonic rate from the lowest site over the highest saddle, with no tunnelling, no other sites filled and no other saddles. Its mean over the cells is geometric. A partial volume comes from the rise in pressure and the host's rough bulk modulus, and so does the estimated change at a relaxed volume, which isn't included in any value. Neighbours are at most 15% farther than the nearest atom, or 28% once each distance is divided by the sum of the two covalent radii. atoms_near gives the x, y and z from the guest, in Å, of the atoms within 3.4 Å. Charges are Bader's.", "means_over_the_cells": {"solution_energy_eV": {"r²SCAN": -1.1, "PBEsol": -0.97, "RPBE": -0.95}, "activation_energy_of_permeation_eV": {"r²SCAN": 2.34, "PBEsol": 2.47, "RPBE": 2.28}, "activation_energy_of_diffusion_eV": {"r²SCAN": 3.61, "PBEsol": 3.66, "RPBE": 3.4}, "zero-point_terms_eV": {"r²SCAN": {"activation_energy_of_diffusion": -0.03}}, "log10_of_D_in_m²_per_s": {"25 °C": {"r²SCAN": -67.4, "PBEsol": -68.1, "RPBE": -63.7, "spread": 4.4}, "100 °C": {"r²SCAN": -55.1, "PBEsol": -55.7, "RPBE": -52.2, "spread": 3.5}, "400 °C": {"r²SCAN": -33.4, "PBEsol": -33.7, "RPBE": -31.8, "spread": 2.0}}}, "methods_agree_on_the_sign_of": {"solution_energy": true, "activation_energy_of_permeation": true}, "methods'_spread_as_a_%_of_the_activation_energy_of_diffusion": 7, "by_cell": {"cell 1": {"search": "On the potential, 220 starts, 100 shakes of the lower sites and 726 rough paths gave sites at 158 places over 1 Å apart, and 83 saddles. No saddles were found to join 16 of the paths that were refined, which count by their highest points. In its further search for the lowest site, 1455 starts had the guest in a host atom's place, and that atom in a hole beside it.", "solution_energy_eV": {"r²SCAN": -1.28, "PBEsol": -1.23, "RPBE": -1.12}, "activation_energy_of_permeation_eV": {"r²SCAN": 2.75, "PBEsol": 2.77, "RPBE": 2.58}, "activation_energy_of_diffusion_eV": {"r²SCAN": 4.03, "PBEsol": 4.01, "RPBE": 3.7}, "r²SCAN": {"lowest_site": {"neighbours_Å": "Ta 2.09, Ta 2.10, Ta 2.20, Ta 2.21, Ta 2.22, Ta 2.27", "charge_e": -1.9, "cell's_moment_μB": {"with_the_guest": 0.0, "glass_alone": 0.0}, "wavenumbers_per_cm": "595, 640, 775", "partial_volume_Å³": 4.1, "estimated_change_at_a_relaxed_volume_eV": -0.02, "host's_largest_move_Å": "N 3.15", "without_the_guest": "the glass relaxes to another state, at +0.09 eV on the searches' settings", "atoms_near": "Ta -1.65 0.00 -1.28; Ta 1.64 0.33 1.27; Ta -0.55 2.09 0.39; Ta 0.39 -2.18 0.03; Ta -1.30 -0.46 1.74; Ta 1.33 0.46 -1.79; N 0.04 1.32 2.41; N 1.54 -1.84 -1.81; N 2.37 -1.79 0.89; N -3.07 -0.19 0.56; N -1.56 -2.48 1.09; N -2.13 2.08 -1.07"}, "highest_saddle": {"neighbours_Å": "N 1.46, Ta 2.15, Ta 2.17, Ta 2.26, Ta 2.27, Ta 2.60", "charge_e": -0.94, "cell's_moment_μB": {"with_the_guest": 0.0, "glass_alone": 0.0}, "wavenumbers_per_cm": "352, 605, 763", "partial_volume_Å³": 8.7, "estimated_change_at_a_relaxed_volume_eV": -0.06, "host's_largest_move_Å": "N 1.57", "without_the_guest": "the glass relaxes to another state, at +0.16 eV on the searches' settings", "atoms_near": "N -1.39 -0.06 -0.43; Ta -1.03 -1.44 1.22; Ta 0.55 2.07 -0.35; Ta 2.02 -0.88 0.46; Ta 0.89 -0.32 -2.07; Ta 0.06 1.17 2.32; N 0.75 -1.13 2.35; N -1.19 2.32 1.15; Ta -0.17 -2.86 -0.95; Ta -2.82 1.00 0.59; N 1.83 -2.07 -1.37; Ta -1.63 1.19 -2.35; Ta -2.85 -1.48 -1.11"}, "total_energies_over_the_lowest_site's_on_the_searches'_settings_eV": {"an_even_sample_of_the_places": [["6 Ta", 1.7], ["1 N, 4 Ta", 3.06], ["6 Ta", 3.82], ["1 N, 3 Ta", 4.39], ["1 N, 6 Ta", 4.28], ["1 N, 5 Ta", 4.85], ["1 N, 4 Ta", 5.13], ["1 N, 4 Ta", 5.68], ["1 N, 4 Ta", 5.42], ["1 O, 3 Ta", 6.03]], "one_period_of_the_chain": [{"from": "1 N, 5 Ta", "site_eV": 4.36, "jump_Å": 1.0, "through": "1 N, 4 Ta", "converged_saddle_eV": 4.11}, {"from": "1 N, 5 Ta", "site_eV": 4.11, "jump_Å": 0.4, "through": "1 N, 5 Ta", "converged_saddle_eV": 4.07}, {"from": "1 N, 5 Ta", "site_eV": 4.07, "jump_Å": 1.5, "through": "4 Ta", "top_eV": 4.44}, {"from": "5 Ta", "site_eV": 3.66, "jump_Å": 0.0, "through": "5 Ta", "top_eV": 3.63}, {"from": "5 Ta", "site_eV": 3.6, "jump_Å": 0.1, "through": "5 Ta", "top_eV": 4.32}, {"from": "5 Ta", "site_eV": 3.46, "jump_Å": 1.4, "through": "1 N, 6 Ta", "rough_path's_top_eV": 4.09}, {"from": "1 N, 5 Ta", "site_eV": 3.97, "jump_Å": 0.5, "through": "1 N, 6 Ta", "top_eV": 4.09}, {"from": "2 N, 6 Ta", "site_eV": 3.48, "jump_Å": 1.4, "through": "4 Ta", "top_eV": 4.26}, {"from": "3 Ta", "site_eV": 4.26, "jump_Å": 1.7, "through": "4 Ta", "top_eV": 4.46}, {"from": "1 N, 5 Ta", "site_eV": 2.71, "jump_Å": 1.1, "through": "4 Ta", "top_eV": 2.89}, {"from": "6 Ta", "site_eV": 2.87, "jump_Å": 1.6, "through": "4 Ta", "top_eV": 3.15}, {"from": "6 Ta", "site_eV": 0.3, "jump_Å": 2.3, "through": "4 Ta", "top_eV": 4.08}, {"from": "5 Ta", "site_eV": 2.9, "jump_Å": 3.1, "through": "5 Ta", "rough_path's_top_eV": 3.09}, {"from": "6 Ta", "site_eV": 2.21, "jump_Å": 0.1, "through": "6 Ta", "top_eV": 2.32}, {"from": "6 Ta", "site_eV": 2.18, "jump_Å": 1.5, "through": "5 Ta", "top_eV": 2.6}, {"from": "5 Ta", "site_eV": 1.63, "jump_Å": 1.3, "through": "4 Ta", "top_eV": 2.03}, {"from": "6 Ta", "site_eV": 1.14, "jump_Å": 1.1, "through": "4 Ta", "top_eV": 2.43}, {"from": "5 Ta", "site_eV": 1.93, "jump_Å": 2.2, "through": "1 N, 5 Ta", "rough_path's_top_eV": 3.24}, {"from": "1 N, 7 Ta", "site_eV": 3.18, "jump_Å": 1.2, "through": "1 N, 6 Ta", "top_eV": 3.3}, {"from": "1 N, 5 Ta", "site_eV": 2.63, "jump_Å": 0.9, "through": "1 N, 5 Ta", "top_eV": 2.8}, {"from": "1 N, 5 Ta", "site_eV": 2.09, "jump_Å": 0.6, "through": "1 N, 4 Ta", "top_eV": 3.49}, {"from": "1 N, 5 Ta", "site_eV": 3.03, "jump_Å": 0.6, "through": "1 N, 7 Ta", "top_eV": 3.5}, {"from": "1 O, 7 Ta", "site_eV": 2.11, "jump_Å": 3.3, "through": "3 Ta", "rough_path's_top_eV": 3.52}, {"from": "5 Ta", "site_eV": 3.32, "jump_Å": 0.0, "through": "5 Ta", "top_eV": 3.17}, {"from": "5 Ta", "site_eV": 3.16, "jump_Å": 1.1, "through": "5 Ta", "top_eV": 3.69}, {"from": "5 Ta", "site_eV": 2.62, "jump_Å": 1.6, "through": "5 Ta", "top_eV": 3.23}, {"from": "6 Ta", "site_eV": 3.29, "jump_Å": 0.7, "through": "5 Ta", "top_eV": 3.3}, {"from": "5 Ta", "site_eV": 3.16, "jump_Å": 0.8, "through": "5 Ta", "top_eV": 3.65}, {"from": "5 Ta", "site_eV": 2.11, "jump_Å": 0.6, "through": "4 Ta", "top_eV": 2.29}, {"from": "5 Ta", "site_eV": 2.29, "jump_Å": 1.7, "through": "1 N, 5 Ta", "top_eV": 4.32}]}}}, "cell 2": {"search": "On the potential, 220 starts, 100 shakes of the lower sites and 628 rough paths gave sites at 150 places over 1 Å apart, and 46 saddles. No saddles were found to join 21 of the paths that were refined, which count by their highest points. Of its 266 minima, 4 weren't used, as the glass there had made a move that, on the potential, also lowers it without the guest. In its further search for the lowest site, 1422 starts had the guest in a host atom's place, and that atom in a hole beside it.", "solution_energy_eV": {"r²SCAN": -1.27, "PBEsol": -1.15, "RPBE": -1.12}, "activation_energy_of_permeation_eV": {"r²SCAN": 1.92, "PBEsol": 2.16, "RPBE": 1.98}, "activation_energy_of_diffusion_eV": {"r²SCAN": 3.2, "PBEsol": 3.31, "RPBE": 3.09}, "r²SCAN": {"lowest_site": {"neighbours_Å": "Ta 2.18, Ta 2.19, Ta 2.21, Ta 2.27, Ta 2.27, Ta 2.35", "charge_e": -1.85, "cell's_moment_μB": {"with_the_guest": 0.0, "glass_alone": 0.0}, "wavenumbers_per_cm": "562, 591, 695", "partial_volume_Å³": -0.2, "estimated_change_at_a_relaxed_volume_eV": 0.0, "host's_largest_move_Å": "N 3.05", "without_the_guest": "the glass relaxes to another state, at -0.05 eV on the searches' settings", "atoms_near": "Ta 0.23 1.95 0.95; Ta -0.90 -1.81 -0.85; Ta 1.61 -1.11 1.03; Ta -1.84 1.06 -0.79; Ta -1.08 -0.69 1.88; Ta 1.15 0.52 -1.97; N -1.84 1.38 1.33; N 1.01 -2.75 -0.35; N 2.80 -0.55 -0.82; N -0.67 1.47 -2.56; N 1.74 2.32 -0.92; N 0.37 -1.26 -2.74; N 0.73 -0.41 2.93; N -2.33 -0.73 -1.96"}, "highest_saddle": {"neighbours_Å": "Ta 2.02, Ta 2.03, Ta 2.16, Ta 2.20", "charge_e": -1.62, "cell's_moment_μB": {"with_the_guest": 0.0, "glass_alone": 0.0}, "wavenumbers_per_cm": "226, 636, 892", "partial_volume_Å³": 8.9, "estimated_change_at_a_relaxed_volume_eV": -0.07, "host's_largest_move_Å": "Ta 0.50", "without_the_guest": "the glass relaxes back", "atoms_near": "Ta 0.27 -1.98 0.30; Ta -1.02 1.71 0.39; Ta 1.73 0.65 1.12; Ta -1.42 -0.44 -1.62; N 2.24 -1.08 0.05; O 1.13 2.27 -0.14; N -2.63 0.32 -0.09; O -1.07 1.87 -1.75; Ta -2.21 -1.13 1.51; Ta 0.96 1.71 -2.16; N 0.30 -0.07 -2.91; O -1.82 0.88 2.17; Ta 1.90 -1.10 -2.09"}, "total_energies_over_the_lowest_site's_on_the_searches'_settings_eV": {"an_even_sample_of_the_places": [["5 Ta", 1.79], ["4 Ta", 2.08], ["1 N, 5 Ta", 3.27], ["1 O, 5 Ta", 2.87], ["1 N, 4 Ta", 4.56], ["1 N, 5 Ta", 4.26], ["1 N, 4 Ta", 4.95], ["1 N, 4 Ta", 5.01], ["1 N, 4 Ta", 5.63], ["2 N, 4 Ta", 6.71]], "one_period_of_the_chain": [{"from": "1 O, 6 Ta", "site_eV": 1.02, "jump_Å": 2.7, "through": "4 Ta", "converged_saddle_eV": 3.34}, {"from": "1 N, 5 Ta", "site_eV": 3.12, "jump_Å": 1.4, "through": "5 Ta", "top_eV": 3.19}, {"from": "5 Ta", "site_eV": 1.66, "jump_Å": 2.9, "through": "2 Ta", "rough_path's_top_eV": 3.06}, {"from": "5 Ta", "site_eV": 1.07, "jump_Å": 2.9, "through": "4 Ta", "top_eV": 3.24}, {"from": "6 Ta", "site_eV": 0.77, "jump_Å": 0.1, "through": "5 Ta", "top_eV": 2.68}, {"from": "5 Ta", "site_eV": 0.9, "jump_Å": 1.3, "through": "5 Ta", "rough_path's_top_eV": 2.67}, {"from": "5 Ta", "site_eV": 2.47, "jump_Å": 1.6, "through": "4 Ta", "top_eV": 2.68}, {"from": "5 Ta", "site_eV": 1.37, "jump_Å": 1.5, "through": "5 Ta", "rough_path's_top_eV": 2.15}, {"from": "5 Ta", "site_eV": 2.03, "jump_Å": 0.9, "through": "5 Ta", "top_eV": 2.09}, {"from": "6 Ta", "site_eV": 1.77, "jump_Å": 1.1, "saddle": "none on the potential"}, {"from": "5 Ta", "site_eV": 1.26, "jump_Å": 2.3, "through": "3 Ta", "top_eV": 2.34}]}}}, "cell 3": {"search": "On the potential, 220 starts, 100 shakes of the lower sites and 513 rough paths gave sites at 143 places over 1 Å apart, and 52 saddles. No saddles were found to join 12 of the paths that were refined, which count by their highest points. In its further search for the lowest site, 1436 starts had the guest in a host atom's place, and that atom in a hole beside it.", "solution_energy_eV": {"r²SCAN": -0.74, "PBEsol": -0.52, "RPBE": -0.61}, "no_activation_energy": "DFT converged no saddle at the highest top of the lowest chain. r²SCAN's single point at the potential's structure for that top lies 3.49 eV over the lowest site, in total energy on the searches' settings.", "r²SCAN": {"lowest_site": {"neighbours_Å": "Ta 2.13, Ta 2.17, Ta 2.17, Ta 2.18, Ta 2.38, Ta 2.41", "charge_e": -1.89, "cell's_moment_μB": {"with_the_guest": 0.0, "glass_alone": 0.0}, "wavenumbers_per_cm": "422, 657, 710", "partial_volume_Å³": 5.0, "estimated_change_at_a_relaxed_volume_eV": -0.02, "host's_largest_move_Å": "N 3.90", "without_the_guest": "the glass relaxes to another state, at +0.97 eV on the searches' settings", "atoms_near": "Ta -1.17 0.00 -1.78; Ta 1.63 1.19 -0.79; Ta 0.94 0.41 1.92; Ta -1.00 -1.81 0.68; Ta 1.54 -1.63 -0.78; Ta -1.97 0.89 1.08; O 0.51 -1.70 2.13; N -1.88 2.24 -0.44; O 0.02 -1.47 -2.67; N 0.85 3.11 -0.70"}, "total_energies_over_the_lowest_site's_on_the_searches'_settings_eV": {"an_even_sample_of_the_places": [["6 Ta", 1.36], ["5 Ta", 1.83], ["1 N, 4 Ta", 2.71], ["1 N, 5 Ta", 3.29], ["1 N, 5 Ta", 3.27], ["1 N, 3 Ta", 3.72], ["1 N, 4 Ta", 3.86], ["1 O, 3 Ta", 3.78], ["1 O, 4 Ta", 4.41], ["1 O, 5 Ta", 5.21]]}}}}, "doubts": ["Some of these results are doubtful; see the notes after them."], "notes_on_the_results": {"doubts": ["In cell 1, at the lowest site one of the host's N atoms has moved 3.2 Å, to another place. The search can miss lower sites of that sort, and the way to this one wasn't calculated.", "In cell 2, the guest at another site set off a fall of the glass's own, of 1.24 eV in r²SCAN on the searches' settings, so this cell isn't fully settled. Counted from that lower glass, the site was less deep. That glass's own saddles weren't calculated, so the activation energies are unsure by about as much as the fall.", "In cell 2, at the lowest site one of the host's N atoms has moved 3.0 Å, to another place. The search can miss lower sites of that sort, and the way to this one wasn't calculated.", "In cell 3, at the lowest site one of the host's N atoms has moved 3.9 Å, to another place. The search can miss lower sites of that sort, and the way to this one wasn't calculated.", "The mean activation energies are over only 2 of the 3 cells."]}, "run_times": ["r²SCAN relaxation of the glass alone, in VASP, 3 runs (112 atoms): 549 to 614 s each on 16 vCPUs (AMD EPYC).", "a map of the guest's sites and hops on the learned potential PET-MAD-S 1.6, 3 runs (113 atoms): 5,503 to 7,502 s each on 32 vCPUs (AMD EPYC, Intel Xeon).", "r²SCAN single points, relaxations and vibrations at the guest's sites, in VASP, 12 runs (113 atoms): 244 to 2,338 s each on 32 vCPUs (AMD EPYC, Intel Xeon).", "final r²SCAN single point without spin, in VASP, 15 runs (112 to 113 atoms): 650 to 1,298 s each on 32 vCPUs (AMD EPYC, Intel Xeon).", "final r²SCAN single point with spin, in VASP, 3 runs (112 atoms): 1,394 to 2,124 s each on 32 vCPUs (AMD EPYC, Intel Xeon).", "r²SCAN single points with and without spin, in VASP, 12 runs (112 to 113 atoms): 388 to 889 s each on 16 vCPUs (AMD EPYC, Intel Xeon).", "final PBEsol single point without spin, in VASP, 15 runs (112 to 113 atoms): 252 to 510 s each on 32 vCPUs (AMD EPYC, Intel Xeon).", "final RPBE single point without spin, in VASP, 15 runs (112 to 113 atoms): 332 to 524 s each on 32 vCPUs (AMD EPYC, Intel Xeon).", "r²SCAN relaxation of the glass with its guest taken out, in VASP, 38 runs (112 atoms): 380 to 2,266 s each on 16 vCPUs (AMD EPYC, Intel Xeon).", "r²SCAN single points, saddles and vibrations along the guest's chains of hops, in VASP, 3 runs (113 atoms): 4,981 to 23,728 s each on 32 vCPUs (AMD EPYC, Intel Xeon).", "the guest in the host's atoms' places, on the learned potential PET-MAD-S 1.6, 3 runs (113 atoms): 2,486 to 3,068 s each on 32 vCPUs (AMD EPYC).", "r²SCAN single points of the guest's gas or crystal, in VASP (2 atoms): 66 s on 16 vCPUs (AMD EPYC).", "PBEsol single points of the guest's gas or crystal, in VASP (2 atoms): 42 s on 16 vCPUs (AMD EPYC).", "RPBE single points of the guest's gas or crystal, in VASP (2 atoms): 51 s on 16 vCPUs (AMD EPYC)."]}